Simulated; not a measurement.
{"formula": "Pt2Ag5", "space_group": "C2/m", "property": "orbital make-up of the electronic states", "method": {"name": "r²SCAN, with Löwdin's projections of the states", "program": "our DFT code", "known_error": "In our tests on 61 crystals, our DFT code and VASP agreed within 0.05 eV on a centre and 1 point on a share nine times in ten, but another choice of orbitals often changes a share by 10 to 60% of itself, and typically moves a centre by 0.1 eV, or by 0.3 for an early metal's d and 0.7 for a metal's p."}, "notes": ["Our DFT code projects the states on free atoms' orbitals, made orthogonal by Löwdin's method, and our own script averages over energy, so counts and shares are approximate.", "A shell's centre is the mean energy of the middle 80% of its filled states, over all its element's atoms, and its marks are the means around their 10% and 90% points. Its count includes its share of the bonds, so a formally empty shell has one too.", "Energies are from the Fermi level, and states are counted down to −12 eV. A shell may have gaps between its marks, so its centre is a mean and needn't be a level. Weight in a distant band can pull a mark far out, and the centre too.", "Densities of states are of both spins, and are converged to about 5%, except beside narrow peaks and in dips. Those at the Fermi level are averaged over about 0.1 eV, so beside a steep edge they take in its tail.", "These states are calculated without spin–orbit coupling, which would split Pt 5d."], "caution": "Some of these results are doubtful; see the notes after them.", "structure": {"cell": {"a": 9.111, "b": 4.074, "c": 6.298, "beta": 96.91}, "sites": [["Pt", "4i", 0.2825, 0, 0.8633], ["Ag", "2a", 0, 0, 0], ["Ag", "4i", 0.1463, 0, 0.4285], ["Ag", "4i", 0.4311, 0, 0.2833]], "relaxed_in": "r²SCAN", "starting_structure": "a calculated one from the Alexandria database"}, "values": {"filled_shells": {"Pt 5d": {"electrons_per_atom": 9.3, "centre_eV": -2.37, "lower_mark_eV": -5.2, "upper_mark_eV": -0.8}, "Ag 4d": {"electrons_per_atom": 9.9, "centre_eV": -4.57, "lower_mark_eV": -6.0, "upper_mark_eV": -2.8}}, "states_at_the_fermi_level_per_eV_per_atom": 0.27, "mean_states_per_eV_per_atom_in_ranges_from_the_fermi_level": {"−1.5 to 0 eV": 0.86, "−0.3 to 0 eV": 0.29, "0 to 0.3 eV": 0.29, "0 to 1.5 eV": 0.28}, "shares_at_the_fermi_level_percent": {"Pt 5d": 37, "Ag 4d": 12, "the rest": 51}, "states_at_the_fermi_level_per_eV_per_atom_of_its_element": {"Pt 5d": 0.35, "Ag 4d": 0.045}}, "ground_state": {"method": "r²SCAN", "program": "our DFT code", "energy_above_hull_meV_per_atom": 39, "magnetic_order": "none"}, "notes_on_the_results": {"notes": ["Within 1.5 eV of the Fermi level the density of states, per eV and atom and averaged over about 0.1 eV, is highest (1.55) at −1.15 eV. It stays above half of that from −1.83 to −0.73 eV, which reaches beyond those 1.5 eV. Within 1.5 eV of the Fermi level it is lowest (0.26) at −0.05 eV.", "The rest of the states lies in shells that aren't named, such as most elements' outer s, or in no orbital, as between the atoms. At the Fermi level it is so large that the named shells are a poor description. Most metals' empty p shells aren't projected on, so their neighbours' counts and shares take in part of that weight."]}, "run_times": {"this_property": ["Our DFT code, r²SCAN single point with density of states (7 atoms, 600 k-points, 3,564-point k-mesh for the density of states): 42 s on 16 vCPUs (AMD EPYC)."]}}